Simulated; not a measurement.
{"formula": "HfCrB4", "space_group": "Cmmm", "property": "relaxed structure and formation energy", "method": {"name": "r²SCAN", "program": "dft", "known_error": "On magnetic metals in our tests, it missed measured formation enthalpies by 0.08 eV per atom and volumes by 2% on average. Its competing phases and elements may have used any of our builds. Put on one zero, their energies agreed within 0.13 meV per atom in nine of ten, but about one magnetic run in fifty ended in another state."}, "notes": ["A learned potential took the relaxation's first steps, and DFT finished it. No distortion of lower symmetry was looked for, except any that an order of spins or orbitals brings, so the crystal may be unstable against one.", "The values with spin–orbit coupling rest on a further run, with no atom moved and the spins started along c. All the others leave it out.", "The hull is built from a list of measured and predicted phases of these elements, in the same method. Most of those were relaxed by a learned potential and then loosely by DFT, which in a few left the potential's cell as it was.", "In our tests the cohesive energies of 22 transition metals missed by 0.4 eV per atom on average, and a compound carries its elements' errors in proportion.", "The states at the Fermi level are averaged over about 0.1 eV.", "A label such as B1 counts that element's sites, in the structure's order.", "Our list of phases has no other structure of this formula, so none was compared.", "r²SCAN puts the magnetic metals Cr, Fe and Co too low in energy beside many of their compounds, so one that has been made can seem unstable, most of all where that element is among its competing phases. In our tests, the formation energies of CoSb, Co₂P, Zr₂Co, HfCo₂, FeGe, FeSi and Cr₃Si lay about 0.1 to 0.2 eV per atom above measured ones, but those of Pt's alloys with Cr or Fe (CrPt₃, FePt, FePt₃ and Fe₃Pt) lay about as far below.", "r²SCAN can give a metal moments that are too large, or that the real one lacks, and can choose the wrong order."], "values": {"formation_energy_eV_per_atom": -0.688, "energy_above_hull_meV_per_atom": 22, "cohesive_energy_eV_per_atom": 6.46, "band_gap_eV": 0.0, "states_at_fermi_level_per_eV_per_atom": 0.24, "unenhanced_sommerfeld_coefficient_mJ_per_K2_per_mol_of_atoms": 0.56, "density_g_per_cm3": 8.53, "volume_Å3_per_atom": 8.88, "magnetic_order": "antiferromagnetic", "kind_of_order_is_decided_in_this_method": true, "net_moment_μB_per_formula_unit": 0.0, "formation_energy_with_spin_orbit_eV_per_atom": -0.686, "band_gap_with_spin_orbit_eV": 0.0, "states_at_fermi_level_with_spin_orbit_per_eV_per_atom": 0.24, "dimensions_of_bonding": 3, "is_polar": false, "nearest_neighbours_Å": {"B–B": 1.7, "Cr–B": 2.2, "Hf–B": 2.5}, "neighbours": {"Hf": "14 B at 2.50 to 2.63 Å, 4 Cr (2 at 2.96 and 2 at 3.01 Å) and 5 Hf (2 at 3.27, 1 at 3.63 and 2 at 3.69 Å)", "Cr": "10 B (2 at 2.20 and 8 at 2.22 Å), 1 Cr at 2.46 Å and 4 Hf (2 at 2.96 and 2 at 3.01 Å)", "B1": "3 B (1 at 1.72 and 2 at 1.83 Å), 2 Cr at 2.20 Å and 4 Hf at 2.59 Å", "B2": "3 B (2 at 1.71 and 1 at 1.72 Å), 4 Cr at 2.22 Å and 2 Hf at 2.50 Å", "B3": "3 B (1 at 1.70, 1 at 1.71 and 1 at 1.83 Å), 2 Cr at 2.22 Å and 4 Hf (2 at 2.58 and 2 at 2.63 Å)"}, "lowest_mixture_of_other_formulas": [{"formula": "CrB2", "space_group": "P6/mmm", "share_of_atoms": 0.5, "formation_energy_eV_per_atom": -0.351, "structure_is_from": "the Materials Project"}, {"formula": "HfB2", "space_group": "P6/mmm", "share_of_atoms": 0.5, "formation_energy_eV_per_atom": -1.07, "structure_is_from": "the Materials Project"}], "energy_above_that_mixture_meV_per_atom": 22}, "structure": {"cell": {"a": 7.142, "b": 9.133, "c": 3.266}, "sites": [["Hf", "4i", 0, 0.1987, 0], ["Cr", "4g", 0.3275, 0, 0], ["B", "4h", 0.1203, 0, 0.5], ["B", "4j", 0, 0.4058, 0.5], ["B", "8q", 0.2248, 0.3409, 0.5]], "relaxed_in": "r²SCAN", "before_relaxation": {"source": "a calculated one, made by putting other elements into a structure from the Materials Project or the Crystallography Open Database and relaxing it with the learned potential PET-OMat", "space_group": "Cmmm", "cell": {"a": 7.135, "b": 9.117, "c": 3.285}, "sites": [["Hf", "4i", 0, 0.1998, 0], ["Cr", "4g", 0.3287, 0, 0], ["B", "4h", 0.1212, 0, 0.5], ["B", "4j", 0, 0.4059, 0.5], ["B", "8q", 0.2254, 0.3412, 0.5]]}}, "notes_on_the_results": {"notes": ["The formation energy is relative to hcp Hf, antiferromagnetic bcc Cr and α-rhombohedral B.", "Its electrons could fill whole bands, but these overlap the next by at least 1.04 eV."]}, "run_times": {"relaxation_and_ground_state": ["The learned potential PET-OMat, first guess at the structure, which DFT may not use (12 atoms): 9 s on 4 vCPUs (AMD EPYC).", "r²SCAN single point, 2 runs (12 atoms): 9 s (105 k-points, spin-polarised) and 25 s (432 k-points, light settings) on 4 vCPUs.", "r²SCAN single point, 16 runs (spin-polarised): from 8 s (12 atoms, 432 k-points, light settings) to 25 s (24 atoms, 400 k-points) on 16 vCPUs, summing to 3.8 min.", "r²SCAN single point (24 atoms, 216 k-points, spin-polarised, light settings): 3 s on one H100 GPU.", "r²SCAN relaxation, 5 runs (spin-polarised): from 10 s (12 atoms, 336 k-points, 6 steps) to 43 s (24 atoms, 400 k-points, 4 steps) on 16 vCPUs (AMD EPYC), summing to 2.0 min.", "r²SCAN single point, 3 runs (24 atoms, spin-polarised, light settings): from 23 s (6×6×6 k-mesh) to 37 s (216 k-points) on 16 vCPUs (AMD EPYC), summing to 84 s.", "r²SCAN single point with band energies (24 atoms, 400 k-points, bands at 210 k-points, spin-polarised): 32 s on 16 vCPUs (AMD EPYC).", "r²SCAN single point with density of states (24 atoms, 108 k-points, 864-point k-mesh for the density of states, spin-polarised): 64 s on 4 vCPUs (Intel Xeon 6975P-C).", "r²SCAN+SOC single point with density of states (24 atoms, 108 k-points, 864-point k-mesh for the density of states): 23 s on one H100 GPU.", "Together these used 2.2 vCPU-hours and 26 s of an H100."]}}